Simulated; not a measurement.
{"material": "amorphous SiO₂/largely crystalline HfO₂ with an oxide layer of Mg, at 3.6×10¹⁴ cations/cm²", "family": "thinner and thicker dipole layers between amorphous silica and largely crystalline hafnia", "design": {"dopant": "Mg", "codopant": null, "share": 50, "cations": 4}, "added_cations_1e14_per_cm2": {"Mg": 3.63}, "method": "Learned potentials made this structure. NEP89 quenched the two films, and PET-MAD relaxed them, and then, with every mass set to 25 u, melted the middle of the stack at 5000 K, held it at 3200 K for 4.5 ps, cooled it to 1400 K in 9 ps and then to 100 K, and relaxed it. r²SCAN at 500 eV (PAW, Γ point, dipole correction) then relaxed it for up to 12 steps, towards 0.12 eV/Å. Atoms tagged 0 stayed where the potentials put them, and those tagged 2 moved as one body. The undoped stacks' and crystalline oxides' values were calculated beforehand in the DFT code, with the same PAW files. A threshold shift is the vacuum step of a blank, which is the same stack with a layer of HfO₂, less this stack's. The blank's layer has as many cations as this one. What HSE06 adds to the blank is taken from a blank with eight. No cell was tested for whether bonds still join the silica to the hafnia.", "check_against_measurements": "At this dose the method failed its check. With La, Al and Y, mean shifts from the blank were 0.165 V off, where predicting no shift gives 0.166, though the three came out in the measured order. From the stack with no layer, which wasn't the check's zero, they were 0.05 V off. The measured values were interpolated or scaled from other doses, and the other elements and quantities are unchecked at this one. Measured with Mg alone, in other stacks: −0.2 V (Ritzenthaler et al., ICICDT 2015) and −0.5 V (Sato et al., VLSI Symposium 2008), both at unknown doses.", "limits": "There is no silicon channel, gate metal or fixed charge, and the layer was put at the interface by hand. The potentials have no explicit long-range electrostatics. PET-MAD's energies favour large dipoles more than r²SCAN's do, so it probably exaggerates differences between layers. The slab's free faces can set its gap. The melt's height is fixed by an assumed volume for each oxide, which the added thickness mostly repeats.", "note": "This is one small glass. Its step scatters from glass to glass by 0.6 to 1.2 V, depending on the layer, so only the mean of many is a prediction. A state's shares are as the DFT code divides it among the atoms, and another division would give other shares.", "zero_of_the_shifts": "The blank only adds HfO₂ to HfO₂, which should shift nothing, yet its vacuum step lies 0.21 ± 0.05 V from that of the stack with no layer, for an unknown cause. So the zero of these shifts is unsure by about that much, and those from the blank were mostly more negative than the measured ones.", "threshold_shift_of_all_cells_V": {"mean": -0.235, "standard_error": 0.078, "cells": 127, "mean_from_the_stack_with_no_layer": -0.021}, "r2SCAN": {"vacuum_step_hafnia_less_silica_eV": -0.279, "slab_gap_eV": 3.99, "highest_filled_state_shares": {"O": 0.95, "Si": 0.0, "Hf": 0.05, "Mg": 0.0}, "lowest_empty_state_shares": {"O": 0.61, "Si": 0.23, "Hf": 0.02, "Mg": 0.14}, "threshold_shift_V": -0.84, "largest_force_left_eV_per_angstrom": 0.605, "dopants": {"Mg": {"effective_coordination_number": 4.38, "oxygen_bond_angstrom": 2.068, "share_of_its_oxygens_on_Si": 0.39, "share_of_its_oxygens_on_Hf": 0.67}}, "Si_O_Si_bridges": 44, "oxygens_on_one_Si": 8, "O_O_bonds": 0}, "HSE06_on_that_structure": {"vacuum_step_hafnia_less_silica_eV": -0.347, "slab_gap_eV": 4.991}, "structure_from_the_learned_potentials": {"cell_angstrom": [10.5, 10.5, 27.0], "elements": "O O O O Si O O Si O O O Si O O Si O O Si O O O O O O O O O O Si O Si O Si O O Si O Si O O O O Si O Si O O Si O O Si Si Si O O Si O O O O O Si Si O Si Si O Si Si Si O O O O O O O O O O O Hf Hf O Hf Hf O O O O O O O O O O O O O Hf O Hf O Hf O O O Hf O O O O Hf O O O O O Hf O Hf O Hf Hf Hf Hf Hf Hf Hf Hf O O O Hf Hf O O Hf O O O Hf O Hf O O O Mg O Mg Mg Mg", "tags": "10111101010011110011001101001001100010001001010101010111000000010100100111211111222121211122212122222212121112221111221211211111212212222222111211111111", "positions_angstrom": [[1.198, 2.163, 9.494], [8.316, 8.392, 5.291], [3.317, 3.684, 11.66], [1.045, 9.714, 12.329], [1.459, 0.34, 13.459], [9.737, 1.459, 11.083], [6.318, 6.711, 5.112], [4.617, 2.972, 11.039], [1.421, 1.264, 5.366], [6.436, 0.702, 10.209], [6.534, 1.057, 5.791], [5.37, 5.598, 5.804], [4.198, 9.893, 10.033], [4.065, 5.381, 9.69], [9.064, 7.594, 10.625], [0.736, 3.652, 11.71], [9.181, 1.003, 5.432], [1.27, 0.757, 8.663], [7.517, 1.485, 12.307], [2.015, 1.564, 12.519], [0.269, 9.429, 5.567], [5.67, 9.144, 5.599], [8.284, 7.546, 12.013], [3.377, 7.646, 8.584], [2.613, 5.385, 7.407], [9.037, 6.152, 9.891], [7.86, 4.992, 7.969], [8.038, 2.604, 7.149], [5.168, 5.813, 10.908], [3.978, 0.631, 5.567], [2.709, 4.539, 6.023], [9.386, 3.564, 9.732], [3.942, 8.291, 9.969], [3.137, 3.019, 6.32], [5.168, 0.045, 7.865], [8.206, 8.943, 8.191], [1.289, 9.985, 9.643], [0.126, 0.5, 5.95], [1.202, 4.577, 5.431], [2.591, 0.856, 7.736], [5.758, 4.188, 10.919], [9.595, 8.329, 7.613], [6.825, 8.054, 5.874], [5.303, 7.415, 10.302], [2.78, 1.459, 6.235], [4.983, 1.781, 12.091], [8.992, 4.563, 5.629], [2.076, 3.169, 12.587], [10.44, 6.802, 5.639], [4.434, 2.132, 9.606], [10.389, 5.257, 6.112], [1.32, 8.978, 10.941], [3.793, 6.082, 8.248], [0.121, 7.926, 10.752], [7.228, 7.414, 14.769], [6.182, 0.689, 11.969], [3.939, 5.173, 5.135], [8.042, 10.459, 7.626], [7.034, 8.044, 7.503], [0.086, 0.824, 7.562], [4.993, 6.322, 7.205], [9.786, 8.22, 5.997], [7.77, 4.099, 6.619], [8.286, 8.773, 9.776], [9.235, 4.966, 8.838], [5.006, 0.609, 9.359], [6.305, 4.276, 5.96], [5.329, 0.082, 6.242], [0.109, 2.691, 10.563], [7.97, 1.132, 6.514], [10.423, 5.112, 7.746], [2.715, 8.148, 11.029], [4.462, 3.3, 18.158], [1.554, 3.794, 16.972], [5.699, 7.004, 21.833], [9.714, 6.927, 18.153], [9.856, 3.61, 18.268], [1.831, 6.963, 18.292], [4.601, 0.013, 18.167], [5.494, 6.305, 12.42], [8.461, 1.752, 20.071], [1.741, 8.749, 21.46], [4.328, 0.001, 20.36], [4.644, 1.713, 16.008], [9.575, 3.502, 20.36], [6.002, 1.645, 17.612], [5.739, 5.247, 19.877], [2.684, 10.397, 14.393], [9.454, 8.711, 16.288], [7.176, 5.091, 16.351], [8.14, 6.998, 21.886], [2.889, 0.0, 21.884], [3.212, 5.251, 20.072], [1.482, 6.319, 15.942], [0.448, 7.002, 21.832], [2.292, 1.408, 16.997], [5.699, 3.5, 21.835], [0.491, 8.748, 19.875], [2.889, 3.5, 21.888], [1.74, 5.25, 21.46], [8.14, 10.5, 21.884], [6.993, 8.749, 21.461], [4.562, 8.652, 16.156], [1.741, 1.748, 21.46], [4.549, 7.068, 18.271], [0.489, 5.251, 19.874], [2.082, 9.065, 16.819], [0.388, 8.656, 17.735], [4.055, 5.261, 16.36], [3.212, 1.752, 20.071], [8.463, 8.75, 20.071], [8.46, 5.251, 20.07], [8.337, 3.499, 16.722], [7.105, 7.279, 17.723], [9.711, 5.125, 16.058], [2.117, 3.729, 14.083], [8.14, 3.502, 21.887], [5.739, 1.742, 19.878], [6.658, 7.919, 13.026], [0.489, 1.741, 19.876], [3.457, 10.458, 16.196], [10.171, 0.04, 18.158], [6.992, 1.748, 21.462], [5.823, 8.749, 17.78], [3.163, 7.107, 16.754], [0.588, 5.449, 17.749], [0.547, 1.915, 17.743], [8.321, 6.793, 16.285], [4.326, 3.501, 20.364], [3.471, 3.345, 16.476], [2.889, 7.0, 21.885], [5.74, 8.748, 19.877], [5.884, 9.709, 12.475], [9.578, 0.001, 20.358], [6.992, 5.25, 21.462], [3.212, 8.75, 20.07], [0.449, 3.502, 21.829], [4.327, 7.002, 20.361], [5.699, 0.001, 21.833], [0.448, 0.0, 21.832], [7.103, 3.222, 18.199], [8.634, 0.143, 15.858], [7.326, 1.906, 15.996], [9.577, 7.001, 20.358], [8.074, 10.041, 14.154], [7.11, 10.279, 17.302], [9.772, 1.932, 16.267], [0.875, 4.741, 15.063], [0.066, 0.671, 14.167], [7.975, 2.065, 10.491], [9.146, 0.558, 12.854], [5.785, 5.306, 17.801]]}, "structure_after_r2SCAN": {"cell_angstrom": [10.5, 10.5, 27.0], "elements": "O O O O Si O O Si O O O Si O O Si O O Si O O O O O O O O O O Si O Si O Si O O Si O Si O O O O Si O Si O O Si O O Si Si Si O O Si O O O O O Si Si O Si Si O Si Si Si O O O O O O O O O O O Hf Hf O Hf Hf O O O O O O O O O O O O O Hf O Hf O Hf O O O Hf O O O O Hf O O O O O Hf O Hf O Hf Hf Hf Hf Hf Hf Hf Hf O O O Hf Hf O O Hf O O O Hf O Hf O O O Mg O Mg Mg Mg", "tags": "10111101010011110011001101001001100010001001010101010111000000010100100111211111222121211122212122222212121112221111221211211111212212222222111211111111", "positions_angstrom": [[1.167, 2.144, 9.5], [8.316, 8.392, 5.291], [3.329, 3.636, 11.633], [0.642, 9.718, 12.141], [1.392, 0.311, 13.14], [9.613, 1.438, 11.002], [6.318, 6.711, 5.112], [4.637, 2.927, 11.013], [1.421, 1.264, 5.366], [6.406, 0.659, 10.253], [6.534, 1.057, 5.791], [5.37, 5.598, 5.804], [4.148, 9.87, 10.009], [4.182, 5.322, 9.632], [9.041, 7.556, 10.608], [0.752, 3.455, 11.776], [9.181, 1.003, 5.432], [1.27, 0.757, 8.663], [7.489, 1.313, 12.429], [2.237, 1.287, 12.118], [0.269, 9.429, 5.567], [5.67, 9.144, 5.599], [8.375, 7.451, 12.039], [3.312, 7.604, 8.641], [2.613, 5.385, 7.407], [8.947, 6.143, 9.853], [7.86, 4.992, 7.969], [8.038, 2.604, 7.149], [5.265, 5.77, 10.863], [3.978, 0.631, 5.567], [2.709, 4.539, 6.023], [9.401, 3.605, 9.764], [3.875, 8.276, 10.022], [3.137, 3.019, 6.32], [5.168, 0.045, 7.865], [8.206, 8.943, 8.191], [1.269, 9.944, 9.568], [0.126, 0.5, 5.95], [1.202, 4.577, 5.431], [2.591, 0.856, 7.736], [5.817, 4.085, 10.853], [9.595, 8.329, 7.613], [6.825, 8.054, 5.874], [5.225, 7.416, 10.337], [2.78, 1.459, 6.235], [5.004, 1.769, 12.099], [8.992, 4.563, 5.629], [2.156, 2.873, 12.47], [10.44, 6.802, 5.639], [4.422, 2.086, 9.594], [10.389, 5.257, 6.112], [1.205, 8.934, 10.847], [3.793, 6.082, 8.248], [0.119, 7.809, 10.562], [6.694, 7.129, 14.817], [6.126, 0.596, 12.008], [3.939, 5.173, 5.135], [8.042, 10.459, 7.626], [7.034, 8.044, 7.503], [0.086, 0.824, 7.562], [4.993, 6.322, 7.205], [9.786, 8.22, 5.997], [7.77, 4.099, 6.619], [8.262, 8.76, 9.782], [9.235, 4.966, 8.838], [4.994, 0.568, 9.373], [6.305, 4.276, 5.96], [5.329, 0.082, 6.242], [0.048, 2.638, 10.551], [7.97, 1.132, 6.514], [10.423, 5.112, 7.746], [2.633, 8.203, 11.082], [3.807, 2.401, 17.878], [0.929, 2.828, 16.664], [5.038, 6.118, 21.512], [9.087, 6.006, 17.801], [9.195, 2.713, 17.923], [1.184, 6.097, 17.914], [3.949, -0.89, 17.848], [5.701, 6.18, 12.341], [7.801, 0.866, 19.75], [1.081, 7.863, 21.138], [3.667, -0.886, 20.039], [4.055, 0.88, 15.761], [8.915, 2.616, 20.039], [5.327, 0.819, 17.381], [5.079, 4.361, 19.556], [2.361, 9.981, 14.083], [8.913, 7.811, 16.033], [6.596, 4.244, 15.893], [7.48, 6.112, 21.564], [2.229, -0.886, 21.563], [2.552, 4.364, 19.751], [0.915, 5.273, 15.601], [-0.212, 6.116, 21.51], [1.675, 0.469, 16.78], [5.038, 2.614, 21.514], [-0.169, 7.862, 19.553], [2.229, 2.614, 21.566], [1.08, 4.364, 21.138], [7.48, 9.613, 21.562], [6.333, 7.863, 21.14], [3.94, 7.771, 15.839], [1.081, 0.862, 21.138], [3.862, 6.236, 17.962], [-0.171, 4.364, 19.552], [1.428, 8.161, 16.347], [-0.168, 7.737, 17.435], [3.55, 4.39, 16.142], [2.552, 0.865, 19.75], [7.803, 7.863, 19.749], [7.8, 4.365, 19.748], [7.698, 2.632, 16.367], [6.454, 6.298, 17.492], [9.129, 4.186, 15.714], [2.17, 3.084, 14.066], [7.48, 2.615, 21.566], [5.079, 0.856, 19.556], [6.768, 7.94, 13.082], [-0.172, 0.855, 19.554], [2.86, 9.582, 15.961], [9.488, -0.847, 17.783], [6.332, 0.862, 21.14], [5.187, 7.811, 17.474], [2.566, 6.191, 16.388], [-0.028, 4.531, 17.385], [-0.055, 1.044, 17.451], [7.713, 5.929, 16.061], [3.666, 2.615, 20.042], [2.879, 2.517, 16.115], [2.229, 6.114, 21.564], [5.08, 7.862, 19.556], [5.778, 9.621, 12.465], [8.917, -0.885, 20.037], [6.332, 4.364, 21.14], [2.552, 7.864, 19.749], [-0.211, 2.616, 21.508], [3.667, 6.116, 20.039], [5.039, -0.885, 21.512], [-0.212, -0.886, 21.51], [6.411, 2.49, 17.825], [8.03, -0.742, 15.923], [6.705, 0.952, 15.793], [8.917, 6.115, 20.037], [8.051, 9.459, 13.933], [6.484, 9.393, 17.204], [9.162, 0.962, 15.954], [0.324, 3.607, 14.728], [0.178, 1.144, 13.749], [7.86, 2.112, 10.643], [9.134, 0.353, 12.863], [5.221, 4.371, 17.491]]}, "run_times": ["melt and quench of 2 cells with the learned potential PET-MAD, 64 runs (152 atoms): 2,771 to 5,399 s each on 4 vCPUs (AMD EPYC, Intel Xeon).", "r²SCAN relaxation, 128 runs (152 atoms): 72 to 537 s each on 16 vCPUs (AMD EPYC, Intel Xeon).", "HSE06 single point, 4 runs (152 atoms): 340 to 747 s each on 16 vCPUs (AMD EPYC, Intel Xeon)."]}